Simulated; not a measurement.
{"formula": "C4H20B6N2O14", "space_group": "P-1", "property": "orbital make-up of the electronic states", "method": {"name": "r²SCAN+rVV10, with Löwdin's projections of the states", "program": "our DFT code", "known_error": "In our tests on 61 crystals, our DFT code and VASP agreed within 0.05 eV on a centre and 1 point on a share nine times in ten, but another choice of orbitals often changes a share by 10 to 60% of itself, and typically moves a centre by 0.1 eV, or by 0.3 for an early metal's d and 0.7 for a metal's p."}, "notes": ["Our DFT code projects the states on free atoms' orbitals, made orthogonal by Löwdin's method, and our own script averages over energy, so counts and shares are approximate.", "A shell's centre is the mean energy of the middle 80% of its filled states, over all its element's atoms, and its marks are the means around their 10% and 90% points. Its count includes its share of the bonds, so a formally empty shell has one too.", "What a shell has below the lowest energy that is counted, as in the 2s bands of N, O and F, is left out, so its count can be short.", "Energies are from the valence-band top, and states are counted down to −12 eV. A shell may have gaps between its marks, so its centre is a mean and needn't be a level. Weight in a distant band can pull a mark far out, and the centre too.", "The shares of the highest filled and the lowest empty state are means over any states that are degenerate with them. Those within 0.3 eV can differ, since a flatter band nearby can outweigh that state.", "The remaining notes are on the crystal's structure and ground state.", "In a crystal of molecules, the gap in r²SCAN+rVV10 was typically 35 to 45% narrower than by G₀W₀ in our tests."], "caution": "Some of these results are doubtful; see the notes after them.", "structure": {"cell": {"a": 5.677, "b": 6.302, "c": 11.583, "alpha": 92.17, "beta": 97.89, "gamma": 116.06}, "sites": [["C", "2i", 0.1008, 0.2515, 0.4951], ["C", "2i", 0.2569, 0.151, 0.5713], ["H", "2i", -0.0118, 0.6093, 0.0844], ["H", "2i", 0.0267, 0.7059, 0.456], ["H", "2i", 0.0542, 0.0479, 0.3416], ["H", "2i", 0.1741, 0.8406, 0.6561], ["H", "2i", 0.167, 0.5496, 0.7504], ["H", "2i", 0.2346, 0.4122, 0.4616], ["H", "2i", 0.2325, 0.8665, 0.2443], ["H", "2i", 0.3711, 0.2743, 0.6495], ["H", "2i", 0.3918, 0.1172, 0.5234], ["H", "2i", 0.3992, 0.0256, 0.8984], ["B", "2i", 0.2012, 0.4382, 0.1439], ["B", "2i", 0.3188, 0.204, 0.0156], ["B", "2i", 0.4412, 0.2213, 0.2353], ["O", "2i", 0.0823, 0.5846, 0.1567], ["O", "2i", 0.1973, 0.3518, 0.0306], ["O", "2i", 0.2862, 0.656, 0.7027], ["O", "2i", 0.308, 0.1268, 0.903], ["O", "2i", 0.3017, 0.0147, 0.2951], ["O", "2i", 0.311, 0.3797, 0.2391], ["O", "2i", 0.4374, 0.146, 0.1104], ["N", "2i", 0.071, 0.9223, 0.6075]], "relaxed_in": "r²SCAN+rVV10", "starting_structure": "a measured one from the Crystallography Open Database"}, "values": {"filled_shells": {"C 2p": {"electrons_per_atom": 2.9, "centre_eV": -4.58, "lower_mark_eV": -8.2, "upper_mark_eV": -2.4}, "H 1s": {"electrons_per_atom": 0.5, "centre_eV": -5.45, "lower_mark_eV": -9.0, "upper_mark_eV": -2.6}, "B 2p": {"electrons_per_atom": 1.1, "centre_eV": -5.03, "lower_mark_eV": -7.6, "upper_mark_eV": -2.4}, "O 2p": {"electrons_per_atom": 4.9, "centre_eV": -3.17, "lower_mark_eV": -7.5, "upper_mark_eV": -0.6}, "N 2p": {"electrons_per_atom": 3.7, "centre_eV": -6.1, "lower_mark_eV": -9.6, "upper_mark_eV": -1.8}}, "shares_within_0.3_eV_of_the_valence_band_top_percent": {"O 2p": 90, "N 2p": 4, "C 2p": 2, "B 2p": 1, "H 1s": 1, "the rest": 2}, "shares_within_0.3_eV_of_the_conduction_band_bottom_percent": {"H 1s": 34, "O 2p": 3, "B 2p": 3, "C 2p": 2, "the rest": 57}, "shares_of_the_highest_filled_state_percent": {"O 2p": 85, "N 2p": 7, "C 2p": 3, "H 1s": 2, "B 2p": 1, "the rest": 2}, "shares_of_the_lowest_empty_state_percent": {"H 1s": 36, "O 2p": 2, "C 2p": 2, "B 2p": 2, "the rest": 57}}, "ground_state": {"method": "r²SCAN+rVV10", "program": "our DFT code", "energy_above_hull_meV_per_atom": 44, "magnetic_order": "none"}, "notes_on_the_results": {"notes": ["The rest of the states lies in shells that aren't named, such as most elements' outer s, or in no orbital, as between the atoms. At the conduction-band bottom it is so large that the named shells are a poor description."]}, "run_times": {"this_property": ["Our DFT code, r²SCAN+rVV10 single point with density of states (46 atoms, 75 k-points, 550-point k-mesh for the density of states): 96 s on 16 vCPUs (AMD EPYC)."]}}